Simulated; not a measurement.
{"formula": "Ba3Al2HfO8", "space_group": "P-3m1", "property": "band gap", "method": {"name": "HSE06, without phonons or spin–orbit coupling, but for the values that name the coupling", "program": "dft", "known_error": "In our tests on crystals other than halides to which it gave 4 to 6 eV, HSE06 missed 14 measured band gaps by 0.4 eV on average, nearly always too narrow, and 28 edges of absorption by as much, either way."}, "notes": ["The change that spin–orbit coupling makes to the gap is from HSE06 made self-consistent with it."], "values": {"band_gap_eV": 5.51, "gap_type": "indirect", "valence_top_at": "K", "conduction_bottom_at": "Γ", "least_direct_gap_eV": 5.59, "least_direct_gap_at": "Γ", "band_gap_with_spin_orbit_eV": 5.5, "least_direct_gap_with_spin_orbit_eV": 5.55}, "structure": {"cell": {"a": 5.749, "c": 7.408}, "sites": [["Ba", "1a", 0, 0, 0], ["Ba", "2d", "1/3", "2/3", 0.3196], ["Al", "2d", "1/3", "2/3", 0.7648], ["Hf", "1b", 0, 0, 0.5], ["O", "2d", "1/3", "2/3", 0.9946], ["O", "6i", 0.1688, 0.8312, 0.6674]], "relaxed_in": "r²SCAN", "starting_structure": "a calculated one from the Alexandria database"}, "ground_state": {"method": "r²SCAN", "program": "dft", "energy_above_hull_meV_per_atom": 50, "band_gap_eV": 4.61, "band_gap_with_spin_orbit_eV": 4.58, "magnetic_order": "none"}, "run_times": {"this_property": ["HSE06 single point with band energies (14 atoms, 36 k-points, bands at 3 k-points): 16 s on 16 vCPUs (AMD EPYC).", "HSE06 single point (14 atoms, 18 k-points): 9 s on 16 vCPUs (AMD EPYC).", "HSE06+SOC single point (14 atoms, 18 k-points): 33 s on 16 vCPUs (AMD EPYC).", "Together these used 15 vCPU-minutes."]}}